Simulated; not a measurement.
{"formula": "Nb3Au", "space_group": "Pm-3n", "property": "sound speeds, the Debye temperature, and rough estimates of the thermal conductivity", "method": {"name": "Christoffel's equation for sound, starting from the crystal as relaxed in PBEsol", "program": "dft", "run_in": "PBEsol", "by_quantity": ["Debye temperature, longitudinal speed of sound, transverse speed of sound: PBEsol, from the elastic constants"], "in_general": "The elastic constants, from strained cells in the ground state's own method, give the speeds and the Debye temperature. Cahill's model gives the conductivity of a glass, and Slack's formula a rough one for the crystal, with no scattering calculated and the anharmonicity guessed from Poisson's ratio. In our test on 51 measured crystals, with r²SCAN's elastic constants, Slack's was typically off by a factor of 2.6, either way. The ground state's own program gives the stresses. Our own scripts fit the elastic constants to them, and apply the published formulas."}, "structure": {"cell": {"a": 5.175}, "sites": [["Nb", "6c", 0.25, 0, 0.5], ["Au", "2a", 0, 0, 0]], "relaxed_in": "PBEsol", "starting_structure": "a measured one from the Crystallography Open Database"}, "values": {"longitudinal_sound_speed_of_a_polycrystal_in_km/s": 5.08, "shear_sound_speed_of_a_polycrystal_in_km/s": 2.47, "Debye_mean_of_the_sound_speeds_in_km/s": 2.71, "highest_sound_speed_in_any_direction_in_km/s": 5.73, "lowest_sound_speed_in_any_direction_in_km/s": 1.98, "acoustic_impedance_of_a_polycrystal_in_MRayl": 57.9, "Debye_temperature_from_the_elastic_constants_in_K": 311, "least_lattice_thermal_conductivity_at_300_K_by_Cahill's_model_in_W/(m_K)": 0.76, "lattice_thermal_conductivity_at_300_K_by_Slack's_formula_in_W/(m_K)": null}, "notes_on_the_results": {"notes": ["Sound, from the elastic constants by the DFT code's PBEsol: in a polycrystal 5.08 km/s lengthwise and 2.47 in shear, from a bulk modulus of 201 GPa, a shear modulus of 69.6 GPa and a density of 11.40 g/cm³. Its acoustic impedance is 57.9 MRayl.", "The three waves' speeds in km/s are 5.73, 1.98 and 1.98 along a. Over all directions they range from 1.98 to 5.73.", "Debye temperature: 311 K, from a mean speed of 2.71 km/s, which is over the single crystal's directions and weights the slowest waves most.", "Cahill's model gives 0.76 W/(m K) at 300 K for the conductivity that its lattice would have as a glass, which is roughly the least that it could have.", "In PBEsol it is a metal, whose electrons carry and scatter heat, so Slack's estimate is left out."]}, "run_times": {"this_calculation": ["PBEsol relaxation in a fixed cell for the elastic constants, 2 runs (8 atoms, 13×13×13 k-mesh): 22 s (4 steps) and 27 s (5 steps) on 16 vCPUs (AMD EPYC)."]}}